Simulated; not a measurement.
{"formula": "MnTi3Te6", "space_group": "R-3", "property": "magnetic moments under pressure", "method": {"name": "r²SCAN, from cells of slightly less and more volume with the shape and atoms relaxed, at 0 K", "program": "dft", "known_error": "In our tests of r²SCAN on three strongly magnetic metals, the net moment's fall with pressure was within 12% of the measured one in two of them, but three times too small in YFe₂, and in 29 crystals whose d ln m/d ln V was 1 or more, another meta-GGA found no magnetic order in half, and typically differed by a factor of two in the rest."}, "notes": ["The values leave out spin–orbit coupling.", "The remaining notes are on the crystal's structure and ground state.", "r²SCAN can give a metal moments that are too large, or that the real one lacks, and can choose the wrong order."], "structure": {"cell": {"a": 6.757, "c": 19.959}, "sites": [["Mn", "3a", 0, 0, 0], ["Ti", "3b", 0, 0, 0.5], ["Ti", "6c", 0, 0, 0.1646], ["Te", "18f", 0.0011, 0.3406, 0.9166]], "relaxed_in": "r²SCAN", "starting_structure": "a guess, made by putting other elements into a known structure and scaling its cell"}, "values": {"log_moment_slope_with_log_volume": 0.88, "hydrostatic_bulk_modulus_GPa": 38.7}, "ground_state": {"method": "r²SCAN", "program": "dft", "energy_above_hull_meV_per_atom": 12, "magnetic_order": "ferrimagnetic"}, "notes_on_the_results": {"notes": ["With 2% less and more volume (steps of 0.02 in ln V), and the shape and atoms relaxed, in the same magnetic order, the pressure changes by +0.81 and −0.73 GPa, which is a bulk modulus of 38.7 GPa. Each 1% of volume changes a by 0.25% and c by 0.49%.", "The integral of the spin density's size, which is 0.70 μB per atom, changes by −1.81% when squeezed and by +1.70% when stretched, so d ln m/d ln V is 0.88. The net moment changes by −0.019 and +0.020 μB per formula unit."]}, "run_times": {"this_property": ["r²SCAN relaxation in a fixed cell, 5 runs (10 atoms, 432 k-points, spin-polarised): from 26 s to 62 s (both of those: 3 steps) on 16 vCPUs, summing to 3.5 min."]}}